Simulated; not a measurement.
{"formula": "NiGa", "space_group": "Pm-3m", "property": "surface energy and work function", "of": {"face": "(1 1 1)", "termination": "half a plane of Ni, with Ga at 0.83 Å beneath it as cut"}, "method": {"name": "r²SCAN on a slab", "program": "dft", "known_error": "In our r²SCAN tests, work functions were 0.2 eV too low on average and up to 0.7 (37 faces of 16 crystals), and five elements' mean surface energies within 21% of measurement; compounds' are untested."}, "notes": ["The slab has no spin, so any moment that Ni would take up at the face is left out.", "The surface stress is rough: in our test on one face of a metal, it went from 0.8 to 1.9 N/m with the mesh and the thickness.", "The cut leaves half of one plane on each side, and a face that ends in a whole plane can have very different values.", "The cut breaks 41.8 Ni–Ga (2.49 Å), 20.9 Ga–Ga (2.88 Å) and 20.9 Ni–Ni (2.88 Å) bonds per nm², for the two new faces together.", "The slab is bare and stoichiometric. A learned potential (PET-OMat) chose its cut and starting positions, from which r²SCAN relaxed it. A reconstruction may have been missed, and no other thickness was tried.", "The remaining notes are on the crystal's structure and ground state.", "A real form can lie above another if it is made at high pressure or temperature. DFT can also misrank two forms, as r²SCAN puts rutile above anatase, and hcp Co above bcc."], "structure": {"cell": {"a": 2.878}, "sites": [["Ni", "1a", 0, 0, 0], ["Ga", "1b", 0.5, 0.5, 0.5]], "relaxed_in": "r²SCAN", "starting_structure": "a measured one from the Crystallography Open Database", "slab": {"atoms": 36, "thickness_A": 15.0, "surface_cell": {"a": 4.07, "b": 7.05, "gamma": 90.0}}}, "values": {"surface_energy_J_per_m2": 1.42, "work_function_eV": 4.64, "tensile_surface_stress_averaged_over_directions_N_per_m": 3.3, "outer_atoms_move_out_from_slab_middle_A": {"Ni": -0.39}}, "ground_state": {"method": "r²SCAN", "program": "dft", "energy_above_hull_meV_per_atom": 41, "magnetic_order": "none"}, "notes_on_the_results": {"notes": ["Another cut of this face gives 1.56 J/m², as the mean of its two sides.", "Another cut of this face gives 1.63 J/m².", "The remaining notes are on the crystal's structure and ground state.", "The crystal lies 41 meV per atom above another structure of this formula, one built by analogy with a form of NiIn, in space group P6/mmm."]}, "run_times": {"this_property": ["The learned potential PET-OMat, first guess at the structure, which DFT may not use (2 atoms): 10 s on 4 vCPUs (AMD EPYC).", "The learned potential PET-OMat, screening and relaxations of candidate slabs, 3 runs (at most 112 atoms): from 25 s (1 face) to 57 s (7 faces) on 16 vCPUs, summing to 1.8 min.", "r²SCAN relaxation in a fixed cell (16 atoms, 117 k-points, cell with vacuum, 5 steps): 25 s on 4 vCPUs (AMD EPYC 9R45).", "r²SCAN relaxation in a fixed cell, 5 runs (cell with vacuum): from 16 s (20 atoms, 81 k-points, 4 steps) to 94 s (36 atoms, 54 k-points, 6 steps) on 16 vCPUs (AMD EPYC), summing to 3.3 min.", "r²SCAN single point, 6 runs: from 15 s (4 atoms, 4,508 k-points) to 2.2 min (16 atoms, 266 k-points, cell with vacuum) on 4 vCPUs, summing to 4.3 min.", "r²SCAN single point, 5 runs (cell with vacuum): from 16 s (20 atoms, 196 k-points) to 99 s (36 atoms, 112 k-points) on 16 vCPUs (AMD EPYC), summing to 4.1 min.", "Together these used 2.8 vCPU-hours.", "These runs were for 6 cuts of its faces together."]}}